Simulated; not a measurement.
{"formula": "CoIr", "space_group": "C2/m", "property": "orbital make-up of the electronic states", "method": {"name": "r²SCAN, with Löwdin's projections of the states", "program": "our DFT code", "known_error": "In our tests on 61 crystals, our DFT code and VASP agreed within 0.05 eV on a centre and 1 point on a share nine times in ten, but another choice of orbitals often changes a share by 10 to 60% of itself, and typically moves a centre by 0.1 eV, or by 0.3 for an early metal's d and 0.7 for a metal's p."}, "notes": ["Our DFT code projects the states on free atoms' orbitals, made orthogonal by Löwdin's method, and our own script averages over energy, so counts and shares are approximate.", "A shell's centre is the mean energy of the middle 80% of its filled states, over all its element's atoms, and its marks are the means around their 10% and 90% points. Its count includes its share of the bonds, so a formally empty shell has one too.", "Energies are from the Fermi level, and states are counted down to −12 eV. A shell may have gaps between its marks, so its centre is a mean and needn't be a level. Weight in a distant band can pull a mark far out, and the centre too.", "Densities of states are of both spins, and are converged to about 5%, except beside narrow peaks and in dips. Those at the Fermi level are averaged over about 0.1 eV, so beside a steep edge they take in its tail.", "The rest of the states lies in shells that aren't named, such as most elements' outer s, or in no orbital, as between the atoms. Most metals' empty p shells aren't projected on, so their neighbours' counts and shares take in part of that weight.", "These states are calculated without spin–orbit coupling, which would split Ir 5d.", "The remaining notes are on the crystal's structure and ground state.", "r²SCAN puts the magnetic metals Cr, Fe and Co too low in energy beside many of their compounds, so one that has been made can seem unstable, most of all where that element is among its competing phases.", "r²SCAN can give a metal moments that are too large, or that the real one lacks, and can choose the wrong order."], "caution": "The crystal's structure or ground state is in some doubt; see the notes after the results.", "values": {"filled_shells": {"Co 3d": {"electrons_per_atom": 7.7, "centre_eV": -2.68, "lower_mark_eV": -5.1, "upper_mark_eV": -0.6}, "Ir 5d": {"electrons_per_atom": 7.9, "centre_eV": -3.78, "lower_mark_eV": -6.4, "upper_mark_eV": -0.9}}, "states_at_the_fermi_level_per_eV_per_atom": 1.01, "mean_states_per_eV_per_atom_in_ranges_from_the_fermi_level": {"−1.5 to 0 eV": 1.2, "−0.3 to 0 eV": 1.17, "0 to 0.3 eV": 1.0, "0 to 1.5 eV": 1.11}, "shares_at_the_fermi_level_percent": {"Co 3d": 58, "Ir 5d": 35, "the rest": 7}, "states_at_the_fermi_level_per_eV_per_atom_of_its_element": {"Co 3d": 1.17, "Ir 5d": 0.71}}, "structure": {"cell": {"a": 8.678, "b": 2.666, "c": 4.452, "beta": 100.86}, "sites": [["Co", "4i", 0.1263, 0, 0.3802], ["Ir", "4i", 0.3754, 0, 0.1336]], "relaxed_in": "r²SCAN", "starting_structure": "a calculated one from the Alexandria database"}, "ground_state": {"method": "r²SCAN", "program": "our DFT code", "energy_above_hull_meV_per_atom": 59, "magnetic_order": "antiferromagnetic"}, "notes_on_the_results": {"notes": ["Within 1.5 eV of the Fermi level the density of states, per eV and atom and averaged over about 0.1 eV, is highest (1.60) at +1.05 eV. Within 1.5 eV of the Fermi level it is lowest (0.47) at the upper end of that range.", "The remaining notes are on the crystal's structure and ground state.", "Another structure of this formula, one from the Materials Project in space group P-6m2, lies 48 meV per atom below the crystal."]}, "run_times": {"this_property": ["Our DFT code, r²SCAN single point with density of states (8 atoms, 784 k-points, 5,408-point k-mesh for the density of states, spin-polarised): 2.1 min on 16 vCPUs (Intel Xeon)."]}}